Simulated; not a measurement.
{"formula": "Nb4Fe3Si5", "space_group": "Amm2", "property": "relaxed structure and formation energy", "method": {"name": "r²SCAN", "program": "dft", "known_error": "On magnetic metals in our tests, it missed measured formation enthalpies by 0.08 eV per atom and volumes by 2% on average. Its competing phases and elements may have used any of our builds. Put on one zero, their energies agreed within 0.13 meV per atom in nine of ten, but about one magnetic run in fifty ended in another state."}, "notes": ["A learned potential took the relaxation's first steps, and DFT finished it. No distortion of lower symmetry was looked for, except any that an order of spins or orbitals brings, so the crystal may be unstable against one.", "The hull is built from a list of measured and predicted phases of these elements, in the same method. Most of those were relaxed by a learned potential and then loosely by DFT, which in a few left the potential's cell as it was.", "In our tests the cohesive energies of 22 transition metals missed by 0.4 eV per atom on average, and a compound carries its elements' errors in proportion.", "The states at the Fermi level are averaged over about 0.1 eV.", "A label such as Nb1 counts that element's sites, in the structure's order.", "The formation energy is relative to bcc Nb, ferromagnetic bcc Fe and diamond Si.", "Our list of phases has no other structure of this formula, so none was compared.", "The relaxed crystal is itself among the listed phases, one from the Materials Project.", "r²SCAN puts the magnetic metals Cr, Fe and Co too low in energy beside many of their compounds, so one that has been made can seem unstable, most of all where that element is among its competing phases. In our tests, the formation energies of CoSb, Co₂P, Zr₂Co, HfCo₂, FeGe, FeSi and Cr₃Si lay about 0.1 to 0.2 eV per atom above measured ones, but those of Pt's alloys with Cr or Fe (CrPt₃, FePt, FePt₃ and Fe₃Pt) lay about as far below.", "r²SCAN can give a metal moments that are too large, or that the real one lacks, and can choose the wrong order."], "structure": {"cell": {"a": 7.651, "b": 4.963, "c": 8.429}, "sites": [["Nb", "4c", 0.1862, 0, 0], ["Nb", "4c", 0.3192, 0, 0.3347], ["Fe", "2a", 0, 0, 0.5027], ["Fe", "4c", 0.2539, 0, 0.6699], ["Si", "2b", 0.5, 0, 0.8368], ["Si", "4d", 0, 0.2467, 0.2536], ["Si", "4e", 0.5, 0.2466, 0.0841]], "relaxed_in": "r²SCAN", "before_relaxation": {"source": "a calculated one from the Alexandria database", "space_group": "Amm2", "cell": {"a": 7.654, "b": 4.956, "c": 8.476}, "sites": [["Nb", "4c", 0.1856, 0, 0], ["Nb", "4c", 0.3184, 0, 0.3343], ["Fe", "2a", 0, 0, 0.4976], ["Fe", "4c", 0.2547, 0, 0.6705], ["Si", "2b", 0.5, 0, 0.8382], ["Si", "4d", 0, 0.2487, 0.2521], ["Si", "4e", 0.5, 0.2482, 0.085]]}}, "values": {"formation_energy_eV_per_atom": -0.52, "energy_above_hull_meV_per_atom": 46, "cohesive_energy_eV_per_atom": 5.78, "band_gap_eV": 0.0, "states_at_fermi_level_per_eV_per_atom": 0.4, "unenhanced_sommerfeld_coefficient_mJ_per_K2_per_mol_of_atoms": 0.95, "density_g_per_cm3": 7.05, "volume_Å3_per_atom": 13.34, "magnetic_order": "antiferromagnetic", "kind_of_order_is_decided_in_this_method": true, "net_moment_μB_per_formula_unit": 0.0, "dimensions_of_bonding": 3, "is_polar": true, "nearest_neighbours_Å": {"Fe–Si": 2.35, "Fe–Fe": 2.4, "Nb–Nb": 2.77, "Nb–Si": 2.77}, "neighbours": {"Nb1": "7 Si at 2.77 to 2.85 Å, 5 Fe (1 at 2.83, 2 at 2.86 and 2 at 2.91 Å) and 4 Nb (1 at 2.85, 1 at 3.00 and 2 at 3.02 Å)", "Nb2": "4 Nb (1 at 2.77, 1 at 3.00 and 2 at 3.02 Å), 8 Si (4 at 2.81, 2 at 2.82 and 2 at 2.84 Å) and 4 Fe (1 at 2.82, 1 at 2.87 and 2 at 2.89 Å)", "Fe1": "2 Fe at 2.40 Å, 4 Si (2 at 2.43 and 2 at 2.46 Å) and 6 Nb (2 at 2.82 and 4 at 2.86 Å) [icosahedron]", "Fe2": "5 Si (1 at 2.35, 2 at 2.38 and 2 at 2.42 Å), 1 Fe at 2.40 Å and 6 Nb at 2.83 to 2.91 Å [icosahedron]", "Si1 and Si3": "2 Fe at 2.35 to 2.38 Å, 4 Si at 2.42 to 2.52 Å and 6 Nb at 2.77 to 2.84 Å [icosahedron]", "Si2": "4 Fe (2 at 2.42, 1 at 2.43 and 1 at 2.46 Å), 2 Si at 2.45 and 2.51 Å and 6 Nb (2 at 2.81, 2 at 2.82 and 2 at 2.85 Å) [icosahedron]"}, "lowest_mixture_of_other_formulas": [{"formula": "Nb4Fe4Si7", "space_group": "I4/mmm", "share_of_atoms": 0.583, "formation_energy_eV_per_atom": -0.528, "structure_is_from": "the Materials Project"}, {"formula": "NbFeSi", "space_group": "Pnma", "share_of_atoms": 0.283, "formation_energy_eV_per_atom": -0.565, "structure_is_from": "the Materials Project"}, {"formula": "Nb5Si3", "space_group": "I4/mcm", "share_of_atoms": 0.133, "formation_energy_eV_per_atom": -0.738, "structure_is_from": "the Materials Project"}], "energy_above_that_mixture_meV_per_atom": 46}, "run_times": {"relaxation_and_ground_state": ["The learned potential PET-OMat, first guess at the structure, which DFT may not use (12 atoms): 12 s on 4 vCPUs (AMD EPYC).", "r²SCAN single point, 9 runs (12 atoms): from 17 s (216 k-points, light settings) to 93 s (216 k-points, spin-polarised, light settings) on 4 vCPUs (Intel Xeon), summing to 5.0 min.", "r²SCAN single point, 15 runs (spin-polarised): from 11 s (24 atoms, 96 k-points, light settings) to 91 s (24 atoms, 128 k-points, light settings) on 16 vCPUs, summing to 9.2 min.", "r²SCAN relaxation, 3 runs (spin-polarised): from 18 s (24 atoms, 128 k-points, 5 steps) to 40 s (12 atoms, 256 k-points, 6 steps) on 16 vCPUs, summing to 95 s.", "r²SCAN single point with band energies (24 atoms, 300 k-points, bands at 146 k-points, spin-polarised): 1.9 min on 16 vCPUs (Intel Xeon).", "Together these used 3.7 vCPU-hours."]}}